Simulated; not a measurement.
{"formula": "ScPuSe2", "space_group": "R-3m", "property": "Bader charges", "method": {"name": "r²SCAN, with Bader's analysis of the density", "program": "our DFT code", "known_error": "In our tests on over 100 crystals, our DFT code's and VASP's mean charges of an element differed by 0.01 e in the median, and by about 0.3 e at most, in perchlorates, where our DFT code's match a calculation with all the electrons."}, "notes": ["A Bader charge is not an oxidation state: in a salt it's usually smaller, and in an alloy it also counts how the atoms share the space.", "Our own script averages the atoms' charges, and gives any maximum of the density on a bond between two like atoms of a non-metal or metalloid to those atoms.", "Electrons between the atoms, as in an electride, count as an atom's unless the density has a maximum there.", "The values leave out spin–orbit coupling.", "The remaining notes are on the crystal's structure and ground state.", "A partly filled 5f shell has several states in r²SCAN, and a calculation can end in one that is up to 0.1 eV per atom above the lowest, with another gap and another ranking of the magnetic orders. In our tests, r²SCAN's volumes for metals with moments on plutonium ran from 6% too small to 10% too large.", "The ground state's moments on plutonium are the spins alone, without the orbital moments that spin–orbit coupling brings. The real moments on plutonium, and their order, may be quite different, and in many such metals they vanish.", "DFT can miss strong correlation in the 5f bands of plutonium, so the real states at the Fermi level may be quite different.", "r²SCAN can give a metal moments that are too large, or that the real one lacks, and can choose the wrong order."], "structure": {"cell": {"a": 3.929, "c": 20.519}, "sites": [["Sc", "3a", 0, 0, 0], ["Pu", "3b", 0, 0, 0.5], ["Se", "6c", 0, 0, 0.2586]], "relaxed_in": "r²SCAN", "starting_structure": "a calculated one from the Alexandria database"}, "values": {"mean_charges_e": {"Sc": 1.64, "Pu": 1.29, "Se": -1.47}, "mean_basin_volumes_Å3": {"Sc": 11.4, "Pu": 22.6, "Se": 28.7}}, "ground_state": {"method": "r²SCAN", "program": "our DFT code", "energy_above_hull_meV_per_atom": 2, "magnetic_order": "ferromagnetic"}, "run_times": {"this_property": ["Our DFT code, r²SCAN single point with Bader charges (4 atoms, 2,704 k-points, spin-polarised): 36 s on 16 vCPUs (Intel Xeon)."]}}